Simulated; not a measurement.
{"formula": "Ca2CuBe2P3", "space_group": "P6_3/mmc", "property": "orbital make-up of the electronic states", "method": {"name": "r²SCAN, with Löwdin's projections of the states", "program": "our DFT code", "known_error": "In our tests on 61 crystals, our DFT code and VASP agreed within 0.05 eV on a centre and 1 point on a share nine times in ten, but another choice of orbitals often changes a share by 10 to 60% of itself, and typically moves a centre by 0.1 eV, or by 0.3 for an early metal's d and 0.7 for a metal's p."}, "notes": ["Our DFT code projects the states on free atoms' orbitals, made orthogonal by Löwdin's method, and our own script averages over energy, so counts and shares are approximate.", "A shell's centre is the mean energy of the middle 80% of its filled states, over all its element's atoms, and its marks are the means around their 10% and 90% points. Its count includes its share of the bonds, so a formally empty shell has one too.", "Energies are from the Fermi level, and states are counted down to −12 eV, or −17 for P 3p. A shell may have gaps between its marks, so its centre is a mean and needn't be a level. Weight in a distant band can pull a mark far out, and the centre too.", "Densities of states are of both spins, and are converged to about 5%, except beside narrow peaks and in dips. Those at the Fermi level are averaged over about 0.1 eV, so beside a steep edge they take in its tail.", "The rest of the states lies in shells that aren't named, such as most elements' outer s, or in no orbital, as between the atoms. Most metals' empty p shells aren't projected on, so their neighbours' counts and shares take in part of that weight.", "The empty d shell of Ca is projected on for the shares, and not for the counts.", "The d shell of Ca is wide enough to take in part of the neighbours' states, so its weight at the Fermi level can be too high."], "caution": "The crystal's structure or ground state is in some doubt; see the notes after the results.", "structure": {"cell": {"a": 3.869, "c": 21.077}, "sites": [["Ca", "4e", 0, 0, 0.1543], ["Cu", "2c", "1/3", "2/3", 0.25], ["Be", "4f", "1/3", "2/3", 0.5381], ["P", "2d", "1/3", "2/3", 0.75], ["P", "4f", "1/3", "2/3", 0.067]], "relaxed_in": "r²SCAN", "starting_structure": "a calculated one, made by putting other elements into a structure from the Materials Project or the Crystallography Open Database and relaxing it with the learned potential PET-OMat"}, "values": {"filled_shells": {"Cu 3d": {"electrons_per_atom": 9.8, "centre_eV": -4.09, "lower_mark_eV": -5.3, "upper_mark_eV": -2.6}, "P 3p": {"electrons_per_atom": 4.3, "centre_eV": -3.92, "lower_mark_eV": -6.1, "upper_mark_eV": -2.0}}, "states_at_the_fermi_level_per_eV_per_atom": 0.045, "mean_states_per_eV_per_atom_in_ranges_from_the_fermi_level": {"−1.5 to 0 eV": 0.055, "−0.3 to 0 eV": 0.03, "0 to 0.3 eV": 0.18, "0 to 1.5 eV": 0.28}, "shares_at_the_fermi_level_percent": {"Ca 3d": 49, "P 3p": 15, "Cu 3d": 4, "the rest": 31}, "states_at_the_fermi_level_per_eV_per_atom_of_its_element": {"Ca 3d": 0.089, "Cu 3d": 0.016, "P 3p": 0.018}}, "ground_state": {"method": "r²SCAN", "program": "our DFT code", "energy_above_hull_meV_per_atom": 25, "magnetic_order": "none"}, "notes_on_the_results": {"notes": ["Within 1.5 eV of the Fermi level the density of states, per eV and atom and averaged over about 0.1 eV, is highest (0.38) at +1.20 eV. Within 1.5 eV of the Fermi level it is lowest (0.028) at −0.10 eV.", "The remaining notes are on the crystal's structure and ground state.", "The ground state's bands, in r²SCAN, touch or overlap only slightly, and that functional can close a real gap."]}, "run_times": {"this_property": ["Our DFT code, r²SCAN single point with density of states, 2 runs (16 atoms, 363 k-points, 1,600-point k-mesh for the density of states): 26 to 29 s each on 16 vCPUs (Intel Xeon).", "Of these, the runs added for the analysis of the shells (methods run: r²SCAN) used 7.7 vCPU-minutes.", "Of these, the runs added for the analysis of the Fermi level (methods run: r²SCAN) used 6.9 vCPU-minutes.", "A calculation may also rest on runs that weren't added for it."]}}